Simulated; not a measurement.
{"title": "HF breaking the last Si–N back bond of (*N)SiF₃, with NH₃ as the proton's relay, on amorphous Si₃N₄ with 4.3 NH₂ and 4.3 NH per nm² (after 2 HF), at site 3", "sort": "cleavage of the last back bond", "process": "chemical etching, by neutral molecules or atoms in a vacuum, with no ions, light or solvent", "equation": "(*N)SiF₃ + HF(g) + NH₃(g) → *NH + NH₃(g) + SiF₄(g)", "notation": "A star marks an atom that is bound to the rest of the solid, a dot a dangling bond, and (g) one molecule or atom in the gas.", "surface": "amorphous Si₃N₄ with 4.3 NH₂ and 4.3 NH per nm². On the reacting Si atom, F took the place of NH₂. The surface had already been through (*N)₃SiF + HF(g) → (*N)₂SiF₂ + *NH. Then came (*N)₂SiF₂ + HF(g) → (*N)SiF₃ + *NH. Each earlier step gave the lowest such product that a search found, whatever its barrier. The reacting atom also has a dative bond to *NH₂, which the step's equation leaves out. The values are those of this slab's site 3 alone, and a glass's other sites can differ widely, even with the same formula.", "molecules": ["HF, hydrogen fluoride", "NH₃, ammonia"], "series": [{"series": "A molecule breaks one of a surface atom's bonds (the etchant: HF; the surface: amorphous Si₃N₄ with 4.3 NH₂ and 4.3 NH per nm²; the site: 3; the bond: to *N (a back bond); the atom's end groups: F₃; the atom's bonds to the solid: 1; the earlier steps: 2 × HF)", "what_changes": "the proton's relay", "here": "NH₃"}, {"series": "A molecule breaks one of a surface atom's bonds (the etchant: HF; the proton's relay: NH₃; the atom's end groups: F₃; the atom's bonds to the solid: 1; the earlier steps: 2 × HF; the kind of bond: one to the solid)", "what_changes": "the surface and its site", "here": "amorphous Si₃N₄ with 4.3 NH₂ and 4.3 NH per nm²; site 3; (*N)SiF₃; bond to *N (a back bond)"}, {"series": "A molecule breaks one of a surface atom's bonds (the etchant: HF; the proton's relay: NH₃; the surface: amorphous Si₃N₄ with 4.3 NH₂ and 4.3 NH per nm²; the site: 3; the atom's end groups at first: F; the kind of bond: one to the solid; the earlier steps' gas: HF)", "what_changes": "the number of earlier steps on that atom", "here": "2, (*N)SiF₃, bond to *N (a back bond)"}], "method": {"slab": "The slab was cut from a glass that learned NEP potentials quenched from the melt, and that r²SCAN+rVV10 relaxed to zero stress. Its lower part is held, and the cut bonds there are capped with H. The learned PET-MAD-S 1.6 annealed both the glass and the slab's top, and r²SCAN+rVV10 then chose among several forms. For this record DFT relaxed all but the 39 held atoms of the slab's 107 (Si₃₁N₄₅H₂₈F₃), in a periodic cell of 10.73 by 10.87 Å at 87° (1.16 nm²) that is 25 Å high. The cell's sides and the held atoms' places were set beforehand, with our DFT code, another plane-wave PAW code.", "dft": "Plane-wave PAW DFT in VASP 6.6.1, with a cutoff of 500 eV, the Γ point alone, Gaussian smearing of 0.01 eV and a dipole correction. Each gas is one molecule in a box, at the same cutoff. The PAW datasets are VASP's F_GW_new, H_GW, N_GW_new and Si, whose projectors are applied in real space on slabs. Structures were converged on r²SCAN+rVV10's own forces, to 0.03 eV/Å unless a doubt says otherwise, by our optimiser, in which a learned potential only chooses the next point. Each energy is then a single point from a fresh start, with its total moment held at a whole number. Where a closed shell on a slab had orbitals that polarise easily, or a narrow gap, a start with opposed moments was tried too, and a triplet if that won, if the gap was narrow or, in r²SCAN+rVV10, if one atom had filled and empty levels close together. A molecule with a small gap was tried at other total moments. Other methods began from r²SCAN+rVV10's moments, and on a slab kept an open shell's total. The lowest state is given, and that search can miss a lower one. The values in HSE06-D3(BJ), rev-vdW-DF2 and RPBE are such single points on r²SCAN+rVV10's structures, and not those methods' own minima or saddles. RPBE has no dispersion term, so can put a state that dispersion binds, as it does a large adsorbed molecule, far too high. The values on a finer k-mesh are single points on the same structures. Short launches in RPBE start each run, seed its spins, and print the charges of r²SCAN+rVV10's orbitals, which they then hold still. Their energies and forces, of which VASP can warn, aren't used. HSE06's exact exchange is on VASP's coarser grid (PRECFOCK = Fast), which by an estimate puts about 1% of such cases off by 0.02 to 0.05 eV, or over 10% of a small value.", "search": "Paths were searched with the potential PET-MAD (PET-MAD-S 1.6, learned from r²SCAN without spin), with D3(BJ) added. From 1 choice of reacting atoms it relaxed 154 poses with the bonds half made, tried to climb from 7 of them to saddles, and drove the bonds from 42 other starts, and found 2 paths, repeats included. 2 of the lowest paths were then tried in DFT. The record gives one that runs downhill from the gas if there is one, and otherwise the lowest, preferring those without side reactions. Each saddle has a negative curvature in DFT, and was followed down on both sides. A lower path, or another reaction altogether, may exist. Any barrier between the gas and the path's start wasn't searched for in DFT. Beside those counts, a second search from 23 new starts, with another learned potential, offered DFT one further path. The path that is given came from it. The lowest product was also sought by a second search, from new starts. Adsorbed forms were then sought again, by 350 relaxations on PET-MAD, this time also keeping those in which a proton passes to a base. Some began on the nearby NH₂ groups, which was only tried for hydrogen halides. DFT relaxed none of the new forms.", "zero_point_terms": "They are harmonic, from the vibrations of 16 atoms at and around the reacting bonds, with all the others held. DFT's are from central differences of 0.03 Å, which soften the turning of an X–H, so that a free H₂'s or HF's reads up to about 200i cm⁻¹. "}, "known_errors": ["Where 17 saddles from the same search were set against experiments, mostly for small molecules on silicon and metals, r²SCAN+rVV10's energy from the gas was off by 0.38 eV on average (70% of their mean size), and too low in 16. Against seven measured activation energies of eliminations from silanes, halodisilanes and germanes in the gas, r²SCAN+rVV10 with zero-point terms was off by 0.18 eV on average (8%), and missed our mark on the changes between like reactions (0.28 eV off, or about 100% of their mean size). On those molecules ωB97M-V (7%) and CCSD(T) (5%) met our marks. The highest step of one atom's removal didn't predict the measured activation energies of eight whole etches of Si and SiO₂, and missed our mark. Three of those, all by halogens or their atoms, had a stage for which no path to a stable product was found, and the other five were off by 0.8 eV on average (about 80%). These checks, and any counts of repeated searches, are from calculations in our DFT code, another code. The quickest 26 of 28 steps that were searched afresh in both codes had the same sort of outcome, though in one a search found only a part of the path. Their r²SCAN+rVV10 barriers and other energies differed by a mean 0.018 eV (under 2%), and by at most 0.05 eV but for two reaction energies (0.13 and 0.28 eV), whose searches probably found different products. The other 2 weren't compared.", "In a random 44 steps with a whole barrier, a harder search from another seed moved that by a mean 0.04 eV (3%), and lowered no highest saddle by over 0.05 eV, but in two it found only a barrier 0.3 or 0.5 eV (5 or 48%) higher. Of eight with a partial or stray path, it lowered one by 1.05 eV (75% of those barriers' mean). Of 11 with no barrier, it gave a saddle in one. ", "Energies are electronic ones, extrapolated to no smearing, with no zero-point, thermal or entropy terms and no spin–orbit coupling. They hold for this slab and coverage, and the slab's size wasn't varied for this case.", "A lower adsorbed form may still lie nearby. ", "A surface that earlier steps prepared may not be in its lowest form. "], "doubts": ["This is one patch of 1.2 nm² of one glass, whose sites differ from each other and from other patches'. Its top has tetrahedra that share an edge, which may be unusually reactive.", "Some of these results are doubtful; see the notes after them."], "reacting_bonds": {"mechanism_searched": "The reacting Si atom gains F, and the N atom from which it parts gains H. The proton goes by way of NH₃, which takes it and gives up one of its own.", "site_and_mechanism": "by a relay", "bonds_to_form": ["Si63–F108", "N110–H109", "N66–H111"], "bonds_to_break": ["F108–H109", "N110–H111", "Si63–N66"], "bonds_free_to_break_or_stay": ["Si63–N100"]}, "outcome": "Three saddles were found on the path.", "values": [{"quantity": "barrier", "definition": "The energy of saddle 3 less that of the adsorbed complex. It's the path's largest rise from a minimum to a later saddle. The path itself starts 0.14 eV above the latter, and no barrier between those two was calculated.", "eV": {"r²SCAN+rVV10": 1.0, "HSE06-D3(BJ)": 1.15, "rev-vdW-DF2": 1.06, "RPBE": 0.96, "r²SCAN+rVV10 on a finer k-mesh": 0.99}, "agreement": "The slab's 3 methods with dispersion span 0.15 eV, or 15% of r²SCAN+rVV10's value.", "zero_point_term_to_add_eV": {"r²SCAN+rVV10": 0.02}}, {"quantity": "saddle's energy from the gas", "definition": "The energy of saddle 3 less that of the reactants apart. It's negative where the saddle lies below the gas's level.", "eV": {"r²SCAN+rVV10": -0.39, "HSE06-D3(BJ)": -0.18, "rev-vdW-DF2": -0.27, "RPBE": 0.28, "r²SCAN+rVV10 on a finer k-mesh": -0.4}, "agreement": "The slab's 3 methods with dispersion agree on the sign, and span 0.21 eV, or 54% of r²SCAN+rVV10's value. RPBE, without dispersion, has the opposite sign to r²SCAN+rVV10.", "zero_point_term_to_add_eV": {"r²SCAN+rVV10": 0.18}}, {"quantity": "reverse barrier", "definition": "The energy of saddle 3 less that of the path's end. It's the largest such rise on the way back from the path's end.", "eV": {"r²SCAN+rVV10": 1.1, "HSE06-D3(BJ)": 1.15, "rev-vdW-DF2": 1.04, "RPBE": 1.35, "r²SCAN+rVV10 on a finer k-mesh": 1.1}, "agreement": "The slab's 3 methods with dispersion span 0.11 eV, or 10% of r²SCAN+rVV10's value.", "zero_point_term_to_add_eV": {"r²SCAN+rVV10": -0.03}}, {"quantity": "adsorption energy", "definition": "The energy of the adsorbed complex less that of the reactants apart. It's negative where the gas binds, before it reacts. Only places near the reacting sites were searched.", "eV": {"r²SCAN+rVV10": -1.39, "HSE06-D3(BJ)": -1.32, "rev-vdW-DF2": -1.33, "RPBE": -0.68, "r²SCAN+rVV10 on a finer k-mesh": -1.39}, "agreement": "The slab's 3 methods with dispersion agree on the sign, and span 0.07 eV, or 5% of r²SCAN+rVV10's value. RPBE, without dispersion, has the same sign as r²SCAN+rVV10.", "zero_point_term_to_add_eV": {"r²SCAN+rVV10": 0.16}}, {"quantity": "reaction energy", "definition": "The energy of the products apart less that of the reactants apart. It's negative where the step releases energy. The surface after was relaxed from this path's end, and may not be in its lowest form.", "eV": {"r²SCAN+rVV10": -0.54, "HSE06-D3(BJ)": -0.39, "rev-vdW-DF2": -0.47, "RPBE": -1.1, "r²SCAN+rVV10 on a finer k-mesh": -0.54}, "agreement": "The slab's 3 methods with dispersion agree on the sign, and span 0.15 eV, or 28% of r²SCAN+rVV10's value. RPBE, without dispersion, has the same sign as r²SCAN+rVV10.", "zero_point_term_to_add_eV": {"r²SCAN+rVV10": 0.06}}, {"quantity": "reaction energy before anything leaves", "definition": "The energy of the path's end less that of the reactants apart.", "eV": {"r²SCAN+rVV10": -1.49, "HSE06-D3(BJ)": -1.33, "rev-vdW-DF2": -1.3, "RPBE": -1.07, "r²SCAN+rVV10 on a finer k-mesh": -1.49}, "agreement": "The slab's 3 methods with dispersion agree on the sign, and span 0.19 eV, or 13% of r²SCAN+rVV10's value. RPBE, without dispersion, has the same sign as r²SCAN+rVV10.", "zero_point_term_to_add_eV": {"r²SCAN+rVV10": 0.21}}, {"quantity": "desorption energy of what leaves", "definition": "The energy of the products apart less that of the path's end. It includes the surface's relaxation afterwards, and no barrier to it was searched for.", "eV": {"r²SCAN+rVV10": 0.95, "HSE06-D3(BJ)": 0.94, "rev-vdW-DF2": 0.83, "RPBE": -0.02, "r²SCAN+rVV10 on a finer k-mesh": 0.95}, "agreement": "The slab's 3 methods with dispersion agree on the sign, and span 0.12 eV, or 13% of r²SCAN+rVV10's value.", "zero_point_term_to_add_eV": {"r²SCAN+rVV10": -0.15}}], "rate_constants": {"about": "log₁₀ of rates in s⁻¹ over one saddle at one site, by harmonic transition-state theory. Each takes its method's energies, and r²SCAN+rVV10's quantum vibrations of the atoms that the zero-point terms cover, with those under 50 cm⁻¹ raised to that. The spread is that of the methods with dispersion. It isn't the whole error, since tunnelling, other paths, anharmonic motion and the other atoms' entropy are left out. None is given where a barrier is too low for the theory, or from a molecule that the method binds by under 3kT. They haven't been checked against measurements, and aren't rates of growth or etching.", "tables": [{"of": "From the adsorbed complex over saddle 3. The molecule can desorb instead, so this doesn't rank gases by how readily they react.", "rates": [{"celsius": 25, "log10_per_second": {"r²SCAN+rVV10": -5.3, "HSE06-D3(BJ)": -7.8, "rev-vdW-DF2": -6.3, "RPBE": -4.8}, "spread_in_decades": 2.5}, {"celsius": 250, "log10_per_second": {"r²SCAN+rVV10": 2.0, "HSE06-D3(BJ)": 0.5, "rev-vdW-DF2": 1.4, "RPBE": 2.3}, "spread_in_decades": 1.5}, {"celsius": 600, "log10_per_second": {"r²SCAN+rVV10": 5.8, "HSE06-D3(BJ)": 5.0, "rev-vdW-DF2": 5.5, "RPBE": 6.0}, "spread_in_decades": 0.8}]}, {"of": "Backwards from the path's end over saddle 3. The molecule can desorb instead, so this doesn't rank gases by how readily they react.", "rates": [{"celsius": 25, "log10_per_second": {"r²SCAN+rVV10": -6.9, "HSE06-D3(BJ)": -7.8, "rev-vdW-DF2": -5.9, "RPBE": null}, "spread_in_decades": 1.9}, {"celsius": 250, "log10_per_second": {"r²SCAN+rVV10": 0.6, "HSE06-D3(BJ)": 0.1, "rev-vdW-DF2": 1.2, "RPBE": null}, "spread_in_decades": 1.1}, {"celsius": 600, "log10_per_second": {"r²SCAN+rVV10": 4.5, "HSE06-D3(BJ)": 4.2, "rev-vdW-DF2": 4.9, "RPBE": null}, "spread_in_decades": 0.7}]}]}, "notes": ["Where two minima follow each other on the path, the saddle between them wasn't located. They can differ in conformation or in bonding.", "A separate search over sites and conformers found no product of this equation alone that lies more than 0.05 eV below this path's."], "states": {"about": "All of these are r²SCAN+rVV10's, unless a key names another method. An atom's number is its place in the cell, and a bonded neighbour is any atom within about 1.3 times the sum of the covalent radii, which at a saddle can be a mere contact. Energies count from the surface before the step, with any arriving gas far away. An imaginary wavenumber is from DFT's curvature along a direction that the optimiser's model gave, so its size is roughly a lower limit. Stiff vibrations are the harmonic ones above 1300 cm⁻¹, of the atoms around the reacting bonds alone. A slab's gap and edges are those of the whole thin slab at its k-points, surface states and underside included, so they aren't the material's own. Where a molecule has no bound empty level, its LUMO is a state of its box. The dipole is the whole cell's, and is positive where its positive end is on top. Bader's charges are from VASP's smooth valence density, in basins that critic2 found, and in tests lay up to 0.23 e from those of our DFT code (about 6% of Si's, and 10% of H's). ", "in_order": [{"state": "the surface before the step", "is": "a minimum", "lengths_Å": {"Si63–N66": 1.73, "Si63–N100": 2.15}, "stiff_vibrations_per_cm": [1554, 3491, 3578], "bonded_neighbours_Å": {"Si63": "F104 1.61, F106 1.61, F103 1.63, N66 1.73, N100 2.15", "N66": "Si63 1.73, Si71 1.74, Si51 1.75", "N100": "H101 1.01, H102 1.01, Si71 1.76, Si63 2.15"}, "bader_charges_e": {"Si63": 3.23, "N66": -2.31, "N100": -1.71}, "gap_eV": {"r²SCAN+rVV10": 3.96, "HSE06-D3(BJ)": 4.64}, "band_edges_from_the_vacuum_eV": {"r²SCAN+rVV10": {"highest_filled": -4.94, "lowest_empty": -0.98}, "HSE06-D3(BJ)": {"highest_filled": -5.59, "lowest_empty": -0.95}}, "dipole_e_Å": 0.22, "angles_deg": {"Si63–N100–Si71": 86}}, {"state": "the first arriving gas", "is": "a molecule of HF", "lengths_Å": {"F108–H109": 0.92}, "stiff_vibrations_per_cm": [4055], "bonded_neighbours_Å": {"F108": "H109 0.92", "H109": "F108 0.92"}, "bader_charges_e": {"F108": -0.77, "H109": 0.77}, "homo_lumo_gap_eV": {"r²SCAN+rVV10": 9.72, "HSE06-D3(BJ)": 10.73}}, {"state": "the second arriving gas", "is": "a molecule of NH₃", "lengths_Å": {"N110–H111": 1.01}, "stiff_vibrations_per_cm": [1663, 1665, 3449, 3570, 3574], "bonded_neighbours_Å": {"N110": "H112 1.01, H111 1.01, H113 1.01", "H111": "N110 1.01"}, "bader_charges_e": {"N110": -1.23, "H111": 0.41}, "homo_lumo_gap_eV": {"r²SCAN+rVV10": 6.21, "HSE06-D3(BJ)": 6.75}}, {"state": "the adsorbed complex", "is": "a minimum off the path, the lowest that was found with the gas whole, which may lie at another site", "energy_eV": -1.39, "lengths_Å": {"N110–H109": 1.4, "F108–H109": 1.06, "N110–H111": 1.03, "F108–H99": 1.93, "H111–N70": 2.07}, "bonded_neighbours_Å": {"N70": "Si69 1.73, Si71 1.77, Si60 1.82", "H99": "N97 1.01", "F108": "H109 1.06", "H109": "F108 1.06", "N110": "H112 1.01, H113 1.02, H111 1.03", "H111": "N110 1.03"}, "bader_charges_e": {"N70": -2.29, "H99": 0.5, "F108": -0.81, "H109": 0.69, "N110": -1.32, "H111": 0.51, "sum over the atoms from the gas": -0.02}, "gap_eV": {"r²SCAN+rVV10": 3.85, "HSE06-D3(BJ)": 4.48}, "dipole_e_Å": 0.39}, {"state": "the path's start", "is": "a minimum", "energy_eV": -1.25, "lengths_Å": {"Si63–F108": 5.71, "N110–H109": 1.43, "N66–H111": 5.73, "F108–H109": 1.04, "N110–H111": 1.01, "Si63–N66": 1.74, "Si63–N100": 2.08}}, {"state": "saddle 1", "is": "a saddle", "energy_eV": -0.89, "lengths_Å": {"Si63–F108": 2.39, "N110–H109": 1.33, "N66–H111": 5.44, "F108–H109": 1.1, "N110–H111": 1.02, "Si63–N66": 1.82, "Si63–N100": 2.0}, "angles_deg": {"H109–F108–Si63": 149, "N66–Si63–F108": 85, "N100–Si63–F108": 82, "F108–H109–N110": 178, "H111–N110–H109": 113, "N110–H111–N66": 34, "Si63–N66–H111": 77}, "bonded_neighbours_Å": {"Si63": "F106 1.63, F103 1.63, F104 1.64, N66 1.82, N100 2.00", "N66": "Si71 1.71, Si51 1.72, Si63 1.82", "N100": "H102 1.01, H101 1.03, Si71 1.77, Si63 2.00", "F108": "H109 1.10", "H109": "F108 1.10, N110 1.33", "N110": "H112 1.01, H111 1.02, H113 1.03, H109 1.33", "H111": "N110 1.02"}, "bader_charges_e": {"Si63": 3.23, "N66": -2.28, "N100": -1.76, "F108": -0.81, "H109": 0.67, "N110": -1.28, "H111": 0.45}, "gap_eV": {"r²SCAN+rVV10": 4.03, "HSE06-D3(BJ)": 4.65}, "dipole_e_Å": 0.17}, {"state": "intermediate 1", "is": "a minimum", "energy_eV": -1.22, "lengths_Å": {"Si63–F108": 1.75, "N110–H109": 1.05, "N66–H111": 4.45, "F108–H109": 1.61, "N110–H111": 1.04, "Si63–N66": 1.92, "Si63–N100": 2.04}}, {"state": "intermediate 2", "is": "a minimum", "energy_eV": -1.22, "lengths_Å": {"Si63–F108": 1.74, "N110–H109": 1.02, "N66–H111": 3.59, "F108–H109": 3.15, "N110–H111": 1.04, "Si63–N66": 1.92, "Si63–N100": 2.05}}, {"state": "saddle 2", "is": "a saddle", "energy_eV": -0.52, "lengths_Å": {"Si63–F108": 1.69, "N110–H109": 1.02, "N66–H111": 3.44, "F108–H109": 1.98, "N110–H111": 1.06, "Si63–N66": 3.22, "Si63–N100": 1.87}, "angles_deg": {"H109–F108–Si63": 150, "N66–Si63–F108": 96, "N100–Si63–F108": 85, "F108–H109–N110": 115, "H111–N110–H109": 106, "N110–H111–N66": 126, "Si63–N66–H111": 65}, "bonded_neighbours_Å": {"Si63": "F106 1.60, F104 1.61, F103 1.65, F108 1.69, N100 1.87", "N66": "Si71 1.63, Si51 1.65", "N100": "H102 1.02, H101 1.02, Si71 1.84, Si63 1.87", "F108": "Si63 1.69", "H109": "N110 1.02", "N110": "H113 1.02, H109 1.02, H112 1.05, H111 1.06", "H111": "N110 1.06"}, "bader_charges_e": {"Si63": 3.28, "N66": -2.22, "N100": -1.75, "F108": -0.86, "H109": 0.54, "N110": -1.32, "H111": 0.55}, "gap_eV": {"r²SCAN+rVV10": 3.75, "HSE06-D3(BJ)": 4.36}, "dipole_e_Å": 0.09}, {"state": "intermediate 3", "is": "a minimum", "energy_eV": -0.57, "lengths_Å": {"Si63–F108": 1.7, "N110–H109": 1.03, "N66–H111": 3.32, "F108–H109": 1.75, "N110–H111": 1.07, "Si63–N66": 3.44, "Si63–N100": 1.85}}, {"state": "intermediate 4", "is": "a minimum", "energy_eV": -0.45, "lengths_Å": {"Si63–F108": 1.66, "N110–H109": 1.02, "N66–H111": 1.94, "F108–H109": 2.32, "N110–H111": 1.07, "Si63–N66": 3.8, "Si63–N100": 1.86}}, {"state": "saddle 3", "is": "a saddle", "energy_eV": -0.39, "lengths_Å": {"Si63–F108": 1.65, "N110–H109": 1.02, "N66–H111": 1.48, "F108–H109": 2.66, "N110–H111": 1.22, "Si63–N66": 3.83, "Si63–N100": 1.89}, "angles_deg": {"H109–F108–Si63": 75, "N66–Si63–F108": 95, "N100–Si63–F108": 85, "F108–H109–N110": 90, "H111–N110–H109": 113, "N110–H111–N66": 172, "Si63–N66–H111": 55}, "imaginary_wavenumber_per_cm": 612, "bonded_neighbours_Å": {"Si63": "F106 1.59, F104 1.63, F108 1.65, F103 1.65, N100 1.89", "N66": "Si71 1.67, Si51 1.70", "N100": "H101 1.02, H102 1.03, Si71 1.85, Si63 1.89", "F108": "Si63 1.65", "H109": "N110 1.02", "N110": "H113 1.02, H109 1.02, H112 1.02, H111 1.22", "H111": "N110 1.22"}, "bader_charges_e": {"Si63": 3.27, "N66": -2.14, "N100": -1.74, "F108": -0.85, "H109": 0.51, "N110": -1.34, "H111": 0.51}, "gap_eV": {"r²SCAN+rVV10": 4.07, "HSE06-D3(BJ)": 4.86}, "dipole_e_Å": -0.4}, {"state": "the path's end", "is": "a minimum", "energy_eV": -1.49, "lengths_Å": {"Si63–F108": 1.61, "N110–H109": 1.02, "N66–H111": 1.02, "F108–H109": 2.58, "N110–H111": 5.88, "Si63–N66": 3.34, "Si63–N100": 1.99}, "bonded_neighbours_Å": {"Si63": "F106 1.60, F108 1.61, F103 1.62, F104 1.63, N100 1.99", "N66": "H111 1.02, Si71 1.70, Si51 1.73", "N100": "H101 1.02, H102 1.02, Si71 1.80, Si63 1.99", "F108": "Si63 1.61", "H109": "N110 1.02", "N110": "H112 1.01, H113 1.01, H109 1.02", "H111": "N66 1.02"}, "bader_charges_e": {"Si63": 3.28, "N66": -2.0, "N100": -1.7, "F108": -0.85, "H109": 0.46, "N110": -1.26, "H111": 0.45}, "gap_eV": {"r²SCAN+rVV10": 4.1, "HSE06-D3(BJ)": 4.87}, "dipole_e_Å": -0.16}, {"state": "the surface after the step", "is": "a minimum", "lengths_Å": {"N66–H111": 1.02}, "stiff_vibrations_per_cm": [1572, 3437, 3498, 3581], "bonded_neighbours_Å": {"N66": "H111 1.02, Si71 1.72, Si51 1.73", "N100": "H102 1.01, H101 1.01, Si71 1.72", "H111": "N66 1.02"}, "bader_charges_e": {"N66": -2.0, "N100": -1.64, "H111": 0.44}, "gap_eV": {"r²SCAN+rVV10": 4.01, "HSE06-D3(BJ)": 4.66}, "band_edges_from_the_vacuum_eV": {"r²SCAN+rVV10": {"highest_filled": -4.83, "lowest_empty": -0.82}, "HSE06-D3(BJ)": {"highest_filled": -5.49, "lowest_empty": -0.83}}, "dipole_e_Å": 0.27}, {"state": "the first leaving gas", "is": "a molecule of NH₃", "lengths_Å": {"N110–H109": 1.01}, "stiff_vibrations_per_cm": [1663, 1666, 3451, 3571, 3575], "bonded_neighbours_Å": {"H109": "N110 1.01", "N110": "H113 1.01, H109 1.01, H112 1.01"}, "bader_charges_e": {"H109": 0.41, "N110": -1.23}, "homo_lumo_gap_eV": {"r²SCAN+rVV10": 6.21, "HSE06-D3(BJ)": 6.75}}, {"state": "the second leaving gas", "is": "a molecule of SiF₄", "lengths_Å": {"Si63–F108": 1.56}, "bonded_neighbours_Å": {"Si63": "F106 1.56, F103 1.56, F104 1.56, F108 1.56", "F108": "Si63 1.56"}, "bader_charges_e": {"Si63": 3.3, "F108": -0.82}, "homo_lumo_gap_eV": {"r²SCAN+rVV10": 10.51, "HSE06-D3(BJ)": 11.53}}]}, "structures": {"about": "Positions in Å of the reacting groups and the atoms that hold them, with the vacuum along +z. The minima and saddles are r²SCAN+rVV10's. The slab is periodic in its plane, so two bonded atoms may be printed a cell apart.", "the path's start": "Si51 3.62 2.45 11.68; Si63 2.32 3.40 14.37; N66 2.33 2.58 12.84; Si71 1.23 1.29 13.19; N100 0.91 1.94 14.80; H101 -0.06 2.28 14.88; H102 1.15 1.35 15.59; F103 1.15 4.46 14.73; F104 3.42 4.57 14.06; F106 3.15 2.79 15.61; F108 6.11 -0.75 15.36; H109 5.13 -1.01 15.57; N110 3.78 -1.47 15.74; H111 3.43 -1.52 16.69; H112 3.17 -0.87 15.18; H113 3.72 -2.40 15.33", "saddle 1": "Si51 3.62 2.46 11.70; Si63 2.27 3.45 14.46; N66 2.35 2.59 12.86; Si71 1.26 1.32 13.20; N100 0.94 2.00 14.80; H101 -0.02 2.35 14.90; H102 1.22 1.46 15.61; F103 1.17 4.61 14.13; F104 3.65 4.31 14.24; F106 2.32 3.63 16.07; F108 3.79 1.77 15.22; H109 4.00 0.70 15.40; N110 4.29 -0.57 15.65; H111 5.14 -0.69 16.18; H112 3.53 -1.00 16.16; H113 4.38 -1.07 14.75", "saddle 2": "Si51 3.55 2.46 11.70; Si63 1.69 2.85 15.90; N66 2.27 2.58 12.75; Si71 1.28 1.37 13.18; N100 0.70 1.60 14.91; H101 -0.27 1.92 14.85; H102 0.71 0.69 15.37; F103 0.76 4.01 15.18; F104 3.05 3.68 15.65; F106 1.04 3.02 17.35; F108 2.61 1.51 16.37; H109 4.28 0.46 16.23; N110 4.58 0.23 15.29; H111 3.69 0.14 14.72; H112 5.16 1.01 14.91; H113 5.09 -0.65 15.22", "saddle 3": "Si51 3.55 2.45 11.75; Si63 0.90 2.13 16.49; N66 2.37 2.52 12.97; Si71 1.25 1.30 13.21; N100 0.45 1.26 14.88; H101 -0.50 1.60 14.66; H102 0.37 0.26 15.07; F103 0.38 3.51 15.75; F104 2.13 2.98 17.14; F106 -0.34 1.92 17.46; F108 1.72 0.74 16.84; H109 3.60 2.42 16.00; N110 3.75 1.83 15.18; H111 3.16 2.23 14.19; H112 4.76 1.76 14.99; H113 3.38 0.90 15.39", "the path's end": "Si51 3.60 2.42 11.67; Si63 1.70 2.88 15.99; N66 2.22 2.52 12.71; Si71 1.21 1.26 13.24; N100 0.69 1.51 14.95; H101 -0.30 1.75 14.97; H102 0.79 0.62 15.43; F103 1.00 3.96 15.00; F104 2.58 4.02 16.74; F106 0.82 2.46 17.25; F108 2.98 1.96 15.68; H109 4.67 3.46 16.91; N110 5.48 2.85 16.86; H111 1.63 3.31 12.45; H112 6.12 3.13 17.60; H113 5.13 1.93 17.11"}, "notes_on_the_results": {"doubts": ["At the path's end what is to leave is still bonded to an overfull atom (Si63–N100). No sound way on from there was found, so a higher saddle may follow."]}, "run_times": ["r²SCAN+rVV10 relaxation in VASP, with the learned potential PET-MAD choosing the steps, 2 runs (103 atoms): 256 to 297 s each on 16 vCPUs (AMD EPYC).", "r²SCAN+rVV10 single point in VASP, after a rough start in RPBE, 37 runs (103 to 113 atoms): 153 to 535 s each on 32 vCPUs (AMD EPYC, Intel Xeon).", "search for the lowest product with the learned potential PET-MAD and D3(BJ), 4 runs (105 to 113 atoms): 625 to 734 s each on 16 vCPUs (AMD EPYC).", "r²SCAN+rVV10 relaxation of a molecule in VASP, with the learned potential PET-MAD choosing the steps, 6 runs (2 to 5 atoms): 76 to 139 s each on 8 vCPUs (AMD EPYC, Intel Xeon).", "r²SCAN+rVV10 single point of a molecule in VASP, after a rough start in RPBE, 10 runs (2 to 5 atoms): 36 to 104 s each on 8 vCPUs (AMD EPYC, Intel Xeon).", "r²SCAN+rVV10 relaxation in VASP, with the learned potential PET-MAD choosing the steps, 19 runs (104 to 113 atoms): 150 to 1,713 s each on 32 vCPUs (AMD EPYC, Intel Xeon).", "relaxations with the learned potential PET-MAD and D3(BJ) (107 atoms): 629 s on 8 vCPUs (AMD EPYC).", "search for the step's paths with the learned potential PET-MAD and D3(BJ) (113 atoms): 14,389 s on 16 vCPUs (AMD EPYC).", "starts for a second search with the learned potential PET-MAD and D3(BJ) (113 atoms): 508 s on 8 vCPUs (AMD EPYC).", "searches for saddles and their ends with a learned potential, and not DFT (113 atoms): 176 s on one shared H100.", "single points on a second search's paths with the learned potential PET-MAD and D3(BJ) (113 atoms): 125 s on 4 vCPUs (Intel Xeon).", "r²SCAN+rVV10 search for saddles and their ends in VASP, with the learned potential PET-MAD choosing the steps, 2 runs (113 atoms): 4,916 to 7,858 s each on 32 vCPUs (AMD EPYC).", "first guesses at the step's saddles with the learned potential PET-MAD and D3(BJ) (109 atoms): 342 s on 16 vCPUs (AMD EPYC).", "relaxations with a learned potential, and not DFT (104 atoms): 26 s on one shared H100.", "checks of the proposed structures with the learned potential PET-MAD and D3(BJ) (109 atoms): 58 s on 8 vCPUs (AMD EPYC).", "rev-vdW-DF2 single point of a molecule in VASP, after a rough start in RPBE, 4 runs (2 to 5 atoms): 33 to 57 s each on 8 vCPUs (AMD EPYC).", "RPBE single point of a molecule in VASP, after a rough start in RPBE, 4 runs (2 to 5 atoms): 20 to 38 s each on 8 vCPUs (AMD EPYC).", "HSE06-D3(BJ) single point of a molecule in VASP, after a rough start in RPBE, 4 runs (2 to 5 atoms): 27 to 30 s each on 8 vCPUs (AMD EPYC).", "rev-vdW-DF2 single point in VASP, after a rough start in RPBE, 7 runs (104 to 113 atoms): 96 to 155 s each on 16 vCPUs (AMD EPYC, Intel Xeon).", "RPBE single point in VASP, after a rough start in RPBE, 7 runs (104 to 113 atoms): 90 to 131 s each on 16 vCPUs (AMD EPYC, Intel Xeon).", "HSE06-D3(BJ) single point in VASP, after a rough start in RPBE, 7 runs (104 to 113 atoms): 170 to 306 s each on 32 vCPUs (AMD EPYC, Intel Xeon).", "r²SCAN+rVV10 force constants by finite differences in VASP, 7 runs (104 to 113 atoms): 2,262 to 5,713 s each on 32 vCPUs (AMD EPYC, Intel Xeon).", "r²SCAN+rVV10 force constants by finite differences in VASP, 4 runs (2 to 5 atoms): 263 to 905 s each on 8 vCPUs (AMD EPYC).", "search for adsorbed complexes with the learned potential PET-MAD and D3(BJ), 3 runs (113 atoms): 697 to 1,393 s each on 16 vCPUs (AMD EPYC)."]}